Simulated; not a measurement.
{"formula": "CaZnGeO4", "space_group": "Cmcm", "property": "infrared spectrum", "method": {"name": "r²SCAN, from the harmonic vibrations at Γ and the Born charges", "program": "dft", "known_error": "In our tests of r²SCAN on 200 measured infrared and Raman lines of 41 crystals, half of the frequencies were within 1.6% and nine in ten within 7%, soft ones worst, but no intensity was compared with a measurement."}, "notes": ["By symmetry, the optical modes are 6Ag + 5B1g + 2B2g + 5B3g, seen in Raman spectra alone; 6B1u + 7B2u + 5B3u, seen in infrared spectra alone; and 3Au, seen in neither.", "Only a few kinds of bond are examined in naming a mode's motion, so it may also stretch others.", "The lines are at their harmonic, transverse frequencies. Stability away from Γ wasn't calculated. Intensities are areas, averaged over directions and for a mole of the formula as it's written. A relative one has the largest as 100, and is null where symmetry forbids the line. Brackets give the direction of the field that is absorbed. Only the main shares of the kinetic energy are given.", "The remaining notes are on the crystal's structure and ground state.", "The gap in r²SCAN is typically 20 to 30% too narrow, by our tests."], "caution": "Some of these results are doubtful; see the notes after them.", "values": {"infrared_active_lines": 18, "strongest_line_cm-1": 713, "its_intensity_km_per_mol": 697, "total_intensity_km_per_mol": 3912, "highest_polar_longitudinal_frequency_cm-1": 808, "lines": [{"frequency_cm-1": 55, "symmetry": "B3g", "relative_intensity": null, "raman_active": true, "kinetic_energy": "Zn 49%, Ge 33%, O 18%"}, {"frequency_cm-1": 100, "symmetry": "B1g", "relative_intensity": null, "raman_active": true, "kinetic_energy": "Zn 91%"}, {"frequency_cm-1": 123, "symmetry": "B3u (∥ a)", "relative_intensity": 12, "raman_active": false, "kinetic_energy": "Zn 63%, O 20%, Ge 17%"}, {"frequency_cm-1": 137, "symmetry": "Ag", "relative_intensity": null, "raman_active": true, "kinetic_energy": "Zn 60%, Ge 29%"}, {"frequency_cm-1": 141, "symmetry": "B1u (∥ c)", "relative_intensity": 0, "raman_active": false, "kinetic_energy": "Ca 56%, Zn 26%, O 18%"}, {"frequency_cm-1": 142, "symmetry": "Au", "relative_intensity": null, "raman_active": false, "kinetic_energy": "O 87%"}, {"frequency_cm-1": 163, "symmetry": "B1g", "relative_intensity": null, "raman_active": true, "kinetic_energy": "Ge 69%, O 29%"}, {"frequency_cm-1": 187, "symmetry": "B1u (∥ c)", "relative_intensity": 0, "raman_active": false, "kinetic_energy": "Ca 83%"}, {"frequency_cm-1": 193, "symmetry": "Au", "relative_intensity": null, "raman_active": false, "kinetic_energy": "Ca 78%, O 22%"}, {"frequency_cm-1": 196, "symmetry": "B3u (∥ a)", "relative_intensity": 22, "raman_active": false, "kinetic_energy": "O 63%, Ca 24%"}, {"frequency_cm-1": 230, "symmetry": "B2u (∥ b)", "relative_intensity": 0, "raman_active": false, "kinetic_energy": "Zn 67%, Ca 17%"}, {"frequency_cm-1": 253, "symmetry": "Ag", "relative_intensity": null, "raman_active": true, "kinetic_energy": "Ge 42%, Zn 33%, O 24%"}, {"frequency_cm-1": 254, "symmetry": "B3g", "relative_intensity": null, "raman_active": true, "kinetic_energy": "Ge 40%, O 31%, Zn 29%"}, {"frequency_cm-1": 254, "symmetry": "B1g", "relative_intensity": null, "raman_active": true, "kinetic_energy": "O 86%"}, {"frequency_cm-1": 265, "symmetry": "B2u (∥ b)", "relative_intensity": 34, "raman_active": false, "kinetic_energy": "Ca 68%, Ge 20%"}, {"frequency_cm-1": 270, "symmetry": "B2g", "relative_intensity": null, "raman_active": true, "kinetic_energy": "O 100%"}, {"frequency_cm-1": 273, "symmetry": "B1u (∥ c)", "relative_intensity": 20, "raman_active": false, "kinetic_energy": "Zn 30%, Ge 28%, Ca 27%"}, {"frequency_cm-1": 309, "symmetry": "B3u (∥ a)", "relative_intensity": 25, "raman_active": false, "kinetic_energy": "Ca 56%, O 30%"}, {"frequency_cm-1": 324, "symmetry": "B2g", "relative_intensity": null, "raman_active": true, "kinetic_energy": "O 100%"}, {"frequency_cm-1": 327, "symmetry": "B2u (∥ b)", "relative_intensity": 5, "raman_active": false, "kinetic_energy": "Ca 92%"}, {"frequency_cm-1": 332, "symmetry": "B3u (∥ a)", "relative_intensity": 30, "raman_active": false, "kinetic_energy": "O 77%, Ge 17%"}, {"frequency_cm-1": 358, "symmetry": "B1u (∥ c)", "relative_intensity": 49, "raman_active": false, "kinetic_energy": "O 68%"}, {"frequency_cm-1": 373, "symmetry": "Au", "relative_intensity": null, "raman_active": false, "kinetic_energy": "O 91%"}, {"frequency_cm-1": 384, "symmetry": "B1g", "relative_intensity": null, "raman_active": true, "kinetic_energy": "O 92%"}, {"frequency_cm-1": 412, "symmetry": "Ag", "relative_intensity": null, "raman_active": true, "kinetic_energy": "O 95%"}, {"frequency_cm-1": 434, "symmetry": "B2u (∥ b)", "relative_intensity": 84, "raman_active": false, "kinetic_energy": "O 73%, Ge 22%"}, {"frequency_cm-1": 437, "symmetry": "B3g", "relative_intensity": null, "raman_active": true, "kinetic_energy": "O 75%, Zn 21%"}, {"frequency_cm-1": 451, "symmetry": "B1u (∥ c)", "relative_intensity": 33, "raman_active": false, "kinetic_energy": "O 85%"}, {"frequency_cm-1": 465, "symmetry": "B3g", "relative_intensity": null, "raman_active": true, "kinetic_energy": "O 95%"}, {"frequency_cm-1": 500, "symmetry": "B2u (∥ b)", "relative_intensity": 15, "raman_active": false, "kinetic_energy": "O 97%"}, {"frequency_cm-1": 508, "symmetry": "Ag", "relative_intensity": null, "raman_active": true, "kinetic_energy": "O 85%"}, {"frequency_cm-1": 656, "symmetry": "B3u (∥ a)", "relative_intensity": 85, "raman_active": false, "kinetic_energy": "O 84%, Ge 16%", "motion": "stretches Ge–O"}, {"frequency_cm-1": 664, "symmetry": "B1g", "relative_intensity": null, "raman_active": true, "kinetic_energy": "O 86%", "motion": "stretches Ge–O"}, {"frequency_cm-1": 713, "symmetry": "B1u (∥ c)", "relative_intensity": 100, "raman_active": false, "kinetic_energy": "O 83%, Ge 17%", "motion": "stretches Ge–O"}, {"frequency_cm-1": 721, "symmetry": "B2u (∥ b)", "relative_intensity": 32, "raman_active": false, "kinetic_energy": "O 89%", "motion": "stretches Ge–O"}, {"frequency_cm-1": 727, "symmetry": "B3g", "relative_intensity": null, "raman_active": true, "kinetic_energy": "O 80%, Ge 20%", "motion": "stretches Ge–O"}, {"frequency_cm-1": 727, "symmetry": "Ag", "relative_intensity": null, "raman_active": true, "kinetic_energy": "O 85%", "motion": "stretches Ge–O"}, {"frequency_cm-1": 757, "symmetry": "Ag", "relative_intensity": null, "raman_active": true, "kinetic_energy": "O 99%", "motion": "stretches Ge–O"}, {"frequency_cm-1": 774, "symmetry": "B2u (∥ b)", "relative_intensity": 15, "raman_active": false, "kinetic_energy": "O 94%", "motion": "stretches Ge–O"}]}, "structure": {"cell": {"a": 6.075, "b": 9.252, "c": 6.37}, "sites": [["Ca", "4a", 0, 0, 0], ["Zn", "4c", 0, 0.3435, 0.25], ["Ge", "4c", 0, 0.6414, 0.25], ["O", "8f", 0, 0.2516, 0.5232], ["O", "8g", 0.2205, 0.5146, 0.25]], "relaxed_in": "r²SCAN", "starting_structure": "a calculated one from the Alexandria database"}, "ground_state": {"method": "r²SCAN", "program": "dft", "energy_above_hull_meV_per_atom": 36, "magnetic_order": "none"}, "notes_on_the_results": {"notes": ["The second strongest line, at 656 cm⁻¹, is 85% as strong as the strongest, so a small error could make them change places.", "The Born charges, as means over directions and each element's atoms, are 2.53 for Ca, 2.06 for Zn, 3.09 for Ge and −1.92 for O. A line's dipole needn't follow from the mean Born charges, since their principal values run from 1.65 to 2.46 for Zn and from −2.54 to −1.21 for O."]}, "run_times": {"this_property": ["r²SCAN DFPT Γ-point phonons, permittivity and Born charges with their ground state (14 atoms, 48 k-points, further k-points of its own for the field's response): 31 s on 16 vCPUs (Intel Xeon)."]}}